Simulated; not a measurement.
{"formula": "RbLuCuS3", "space_group": "Cmcm", "property": "relaxed structure and formation energy", "method": {"name": "r²SCAN", "program": "dft", "known_error": "On compounds other than oxides and halides in our tests, it missed measured formation enthalpies by 0.06 eV per atom and volumes by 1.6% on average. Its competing phases and elements may have used any of our builds. Put on one zero, their energies agreed within 0.13 meV per atom in nine of ten, but about one magnetic run in fifty ended in another state."}, "notes": ["A learned potential took the relaxation's first steps, and DFT finished it. No distortion of lower symmetry was looked for, except any that an order of spins or orbitals brings, so the crystal may be unstable against one.", "The hull is built from a list of measured and predicted phases of these elements, in the same method. Most of those were relaxed by a learned potential and then loosely by DFT, which in a few left the potential's cell as it was.", "In our tests the cohesive energies of 22 transition metals missed by 0.4 eV per atom on average, and a compound carries its elements' errors in proportion.", "The states at the Fermi level are averaged over about 0.1 eV.", "A label such as S1 counts that element's sites, in the structure's order.", "The formation energy is relative to bcc Rb, hcp Lu (ferromagnetic in r²SCAN, unlike the real metal; the moments lower that metal by about 25 meV per Lu atom), fcc Cu and orthorhombic S₈.", "Our list of phases has no other structure of this formula, so none was compared.", "r²SCAN can give a metal moments that are too large, or that the real one lacks, and can choose the wrong order."], "structure": {"cell": {"a": 3.886, "b": 14.431, "c": 10.349}, "sites": [["Rb", "4c", 0, 0.2609, 0.25], ["Lu", "4a", 0, 0, 0], ["Cu", "4c", 0, 0.543, 0.25], ["S", "4c", 0, 0.9545, 0.25], ["S", "8f", 0, 0.3801, 0.5577]], "relaxed_in": "r²SCAN", "before_relaxation": {"source": "a calculated one from the Open Quantum Materials Database", "space_group": "Cmcm", "cell": {"a": 3.864, "b": 14.784, "c": 10.271}, "sites": [["Rb", "4c", 0, 0.2563, 0.25], ["Lu", "4a", 0, 0, 0], ["Cu", "4c", 0, 0.535, 0.25], ["S", "4c", 0, 0.9464, 0.25], ["S", "8f", 0, 0.3829, 0.5609]]}}, "values": {"formation_energy_eV_per_atom": -1.462, "energy_above_hull_meV_per_atom": 39, "cohesive_energy_eV_per_atom": 4.43, "band_gap_eV": 0.0, "states_at_fermi_level_per_eV_per_atom": 0.55, "unenhanced_sommerfeld_coefficient_mJ_per_K2_per_mol_of_atoms": 1.28, "density_g_per_cm3": 4.81, "volume_Å3_per_atom": 24.18, "magnetic_order": "antiferromagnetic", "kind_of_order_is_decided_in_this_method": true, "net_moment_μB_per_formula_unit": 0.0, "dimensions_of_bonding": 3, "is_polar": false, "nearest_neighbours_Å": {"Cu–S": 2.28, "Lu–S": 2.67, "Rb–S": 3.4}, "neighbours": {"Rb": "8 S (2 at 3.40, 4 at 3.45 and 2 at 3.62 Å)", "Lu": "6 S at 2.67 Å [LuS₆ octahedron, angles 87 to 93°]", "Cu": "4 S (2 at 2.28 and 2 at 2.32 Å) [CuS₄ tetrahedron, angles 106 to 122°]", "S1": "2 Cu at 2.32 Å (113° apart), 2 Lu at 2.67 Å and 2 Rb at 3.40 Å", "S2": "1 Cu at 2.28 Å, 2 Lu at 2.67 Å and 3 Rb (2 at 3.45 and 1 at 3.62 Å)"}, "shortest_distances_of_other_pairs_Å": {"Lu–Cu": 3.29, "Rb–Cu": 3.7, "Rb–Rb": 3.89, "Lu–Lu": 3.89, "Cu–Cu": 3.89}, "lowest_mixture_of_other_formulas": [{"formula": "RbLuS2", "space_group": "R-3m", "share_of_atoms": 0.667, "formation_energy_eV_per_atom": -2.105, "structure_is_from": "the Materials Project"}, {"formula": "CuS", "space_group": "R-3m", "share_of_atoms": 0.333, "formation_energy_eV_per_atom": -0.293, "structure_is_from": "our own calculations"}], "energy_above_that_mixture_meV_per_atom": 39}, "notes_on_the_results": {"notes": ["Through its 6 S, Lu shares edges with 2 Lu and 4 Cu, and corners with 2 Lu (Lu–S–Lu 152°). Through its 4 S, Cu shares edges with 4 Lu, and corners with 2 Cu (Cu–S–Cu 113°). That count leaves out Rb.", "The CuS in the mixture lies 8 meV per atom below a measured form, which is in space group P6_3/mmc (COD 9009723)."]}, "run_times": {"relaxation_and_ground_state": ["The learned potential PET-MAD, first guess at the structure, which DFT may not use (12 atoms): 16 s on 4 vCPUs (AMD EPYC).", "r²SCAN single point, 2 runs (12 atoms): 27 s (160 k-points, light settings) and 51 s (48 k-points, spin-polarised) on 4 vCPUs (Intel Xeon).", "r²SCAN single point, 13 runs (spin-polarised): from 17 s (12 atoms, 160 k-points, light settings) to 66 s (24 atoms, 160 k-points) on 16 vCPUs (Intel Xeon), summing to 7.7 min.", "r²SCAN relaxation (12 atoms, 144 k-points, spin-polarised, 6 steps): 32 s on 16 vCPUs (Intel Xeon).", "r²SCAN single point with band energies (24 atoms, 160 k-points, bands at 114 k-points, spin-polarised): 2.6 min on 16 vCPUs (Intel Xeon).", "Together these used 3.0 vCPU-hours."]}}